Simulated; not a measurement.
{"material": "amorphous SiO₂/largely crystalline HfO₂ with an oxide layer of Ho", "family": "dipole layers between amorphous silica and largely crystalline hafnia", "design": {"dopant": "Ho", "codopant": null, "share": 50}, "added_cations_1e14_per_cm2": {"Ho": 7.26}, "method": "Learned potentials made this structure. NEP89 quenched the two films, and PET-MAD relaxed them, and then, with every mass set to 25 u, melted the middle of the stack at 5000 K, held it at 3200 K for 4.5 ps, cooled it to 1400 K in 9 ps and then to 100 K, and relaxed it. r²SCAN in our DFT code at 500 eV (PAW, Γ point, dipole correction) then relaxed it for up to 12 steps, towards 0.12 eV/Å. Atoms tagged 0 stayed where the potentials put them, and those tagged 2 moved as one body. The undoped stacks' and crystalline oxides' values were calculated beforehand in our DFT code, with the same PAW files. A threshold shift is the vacuum step of a blank, which is the same stack with a layer of HfO₂, less this stack's. The learned potential is poor for open 4f shells, so it melted Y in place of Ho, and only the DFT relaxation tells the two apart. There Ho is trivalent, with its 4f electrons held in the core, so their levels are left out of the gap.", "check_against_measurements": "This method missed its check: for six elements, differences between mean shifts were 0.32 V off, where 0.25 was allowed and predicting no change gives 0.44. That supports a large change's direction, and not its size. The other quantities are unchecked. No measured shift was compared for Ho.", "limits": "There is no silicon channel, gate metal or fixed charge, and the layer was put at the interface by hand. The potentials have no explicit long-range electrostatics. PET-MAD's energies favour large dipoles more than r²SCAN's do, so it probably exaggerates differences between layers. The slab's free faces can set its gap. The melt's height is fixed by an assumed volume for each oxide, which the added thickness mostly repeats.", "note": "This is one small glass. Its step scatters from glass to glass by 0.6 to 1.2 V, depending on the layer, so only the mean of many is a prediction. A state's shares are as our DFT code divides it among the atoms, and another division would give other shares.", "caution": "Some of these results are doubtful; see the notes after them.", "zero_of_the_shifts": "The blank only adds HfO₂ to HfO₂, which should shift nothing, yet its vacuum step lies 0.26 ± 0.05 V from that of the stack with no layer, for an unknown cause. So the zero of these shifts is unsure by about that much, and those from the blank were mostly more negative than the measured ones.", "threshold_shift_of_all_cells_V": {"mean": -0.288, "standard_error": 0.065, "cells": 128, "mean_from_the_stack_with_no_layer": -0.023}, "r2SCAN": {"vacuum_step_hafnia_less_silica_eV": -0.891, "slab_gap_eV": 4.281, "highest_filled_state_shares": {"O": 0.94, "Si": 0.0, "Hf": 0.05, "Ho": 0.01}, "lowest_empty_state_shares": {"O": 0.4, "Si": 0.0, "Hf": 0.59, "Ho": 0.0}, "threshold_shift_V": -0.735, "largest_force_left_eV_per_angstrom": 0.37, "dopants": {"Ho": {"effective_coordination_number": 5.25, "oxygen_bond_angstrom": 2.247, "share_of_its_oxygens_on_Si": 0.42, "share_of_its_oxygens_on_Hf": 0.61}}, "Si_O_Si_bridges": 42, "oxygens_on_one_Si": 12, "O_O_bonds": 0}, "structure_from_the_learned_potentials": {"cell_angstrom": [10.5, 10.5, 29.0], "elements": "O Si O O O O O O O O O O O Si Si Si O O Si Si O O O O Si Si O Si Si O Si O Si O O O O Si O Si Si O O O Si O O O O O Si O O O O O O O Si O Si O Si O O Si Si Si Si O O O O Hf O O O Hf O O O Hf O O Hf O O Hf Hf O O Hf O O O O Hf O O O O Hf Hf O Hf O Hf Hf O Hf O O O Hf O O Hf O O Hf O O O Hf Hf O Hf O O O O Hf Hf O O Hf O O O O O Hf O O Ho Ho Ho O O Ho Ho O O O Ho O Ho O O O O O O Ho", "tags": "10011000111011110011001000001110011011000111110101101001111000011100110012112122211122112221111112212122222121121222112122112111221221122111222111111111111111111111", "positions_angstrom": [[9.817, 10.491, 11.813], [8.002, 7.991, 5.958], [7.133, 3.147, 7.329], [7.846, 6.686, 9.396], [0.884, 5.12, 9.997], [8.863, 3.274, 5.421], [6.727, 7.056, 5.571], [1.797, 2.548, 8.408], [7.273, 3.416, 12.001], [2.907, 6.653, 10.736], [4.442, 4.683, 13.005], [3.029, 1.208, 6.494], [2.902, 7.988, 12.783], [5.988, 10.005, 12.108], [10.403, 4.24, 10.979], [4.332, 5.282, 14.672], [7.755, 9.486, 5.296], [6.931, 1.698, 5.072], [3.829, 3.482, 11.948], [2.422, 8.123, 11.266], [6.109, 5.636, 7.704], [7.339, 0.576, 7.432], [10.483, 2.724, 10.387], [2.779, 5.827, 8.309], [5.842, 5.8, 6.117], [6.678, 1.872, 8.199], [9.803, 2.257, 7.876], [6.895, 0.259, 5.873], [4.648, 9.126, 9.485], [5.261, 6.623, 14.518], [7.503, 4.919, 11.475], [10.271, 7.116, 8.089], [10.006, 3.238, 6.558], [9.677, 8.604, 13.708], [7.014, 2.055, 9.751], [5.298, 10.439, 5.876], [6.147, 5.347, 10.48], [6.566, 2.148, 11.318], [10.113, 4.796, 7.004], [2.876, 5.554, 6.71], [8.895, 7.682, 8.747], [6.982, 0.803, 12.111], [4.976, 2.44, 11.468], [5.676, 9.921, 10.454], [10.364, 9.743, 10.5], [0.289, 4.297, 12.498], [8.03, 8.326, 7.542], [3.332, 4.203, 10.558], [1.516, 6.285, 6.125], [6.552, 8.551, 12.578], [10.025, 10.175, 13.415], [4.183, 9.732, 8.041], [4.782, 10.331, 13.121], [0.881, 2.665, 5.909], [4.234, 6.1, 5.986], [9.213, 8.87, 9.78], [4.817, 4.21, 15.813], [3.312, 9.122, 10.372], [2.455, 5.372, 9.846], [3.01, 3.944, 6.516], [10.464, 6.344, 6.665], [6.355, 4.455, 5.301], [4.367, 0.51, 7.079], [8.919, 4.862, 10.722], [0.457, 0.353, 9.444], [6.302, 6.325, 9.15], [2.219, 2.569, 6.828], [7.271, 3.165, 5.716], [0.393, 1.941, 9.057], [5.289, 7.594, 9.365], [9.401, 7.14, 5.659], [5.075, 1.674, 7.982], [7.513, 2.099, 20.331], [9.124, 10.113, 23.5], [4.219, 0.09, 19.402], [6.847, 7.59, 20.029], [5.624, 8.649, 22.107], [9.111, 5.313, 19.888], [2.124, 0.872, 21.92], [2.125, 3.397, 22.109], [7.374, 0.906, 23.876], [5.298, 8.96, 19.7], [8.842, 4.204, 18.08], [4.028, 7.466, 20.264], [7.373, 7.531, 22.397], [3.872, 6.157, 23.868], [9.186, 9.275, 18.927], [4.002, 2.49, 16.741], [2.124, 10.114, 23.502], [3.875, 8.965, 23.928], [9.122, 0.866, 21.917], [5.661, 1.648, 19.685], [9.063, 1.332, 17.814], [0.47, 4.409, 19.786], [2.464, 2.141, 18.082], [5.032, 0.796, 16.17], [7.105, 4.309, 17.039], [3.874, 0.907, 23.872], [2.124, 8.647, 22.109], [7.301, 5.99, 12.642], [5.625, 6.123, 21.915], [2.01, 5.728, 19.788], [3.874, 2.282, 22.401], [9.124, 3.392, 22.112], [5.624, 4.866, 23.497], [7.371, 3.716, 23.927], [3.872, 7.533, 22.398], [10.19, 5.917, 16.616], [7.373, 8.965, 23.924], [5.01, 9.321, 15.943], [3.865, 2.265, 20.392], [0.375, 3.714, 23.927], [9.256, 6.695, 18.492], [5.625, 10.115, 23.5], [9.126, 8.644, 22.109], [0.371, 6.155, 23.877], [8.842, 0.594, 19.659], [5.728, 2.848, 18.063], [9.127, 6.116, 21.916], [2.318, 0.924, 19.722], [2.118, 6.121, 21.918], [3.874, 3.716, 23.926], [0.303, 1.59, 20.043], [0.409, 8.284, 18.549], [0.373, 7.527, 22.402], [6.804, 10.401, 19.34], [5.554, 5.773, 19.803], [1.648, 9.753, 18.936], [0.374, 8.963, 23.928], [7.373, 6.158, 23.868], [5.282, 8.563, 17.75], [2.124, 4.865, 23.5], [7.373, 2.279, 22.402], [0.537, 7.232, 20.342], [7.247, 4.801, 20.197], [0.374, 2.279, 22.401], [5.624, 3.399, 22.106], [7.47, 2.977, 15.71], [3.785, 4.902, 19.56], [0.086, 8.035, 16.552], [5.626, 0.873, 21.92], [9.124, 4.864, 23.5], [0.372, 0.904, 23.872], [0.092, 6.134, 14.704], [7.525, 7.792, 17.723], [5.093, 6.856, 12.327], [1.316, 4.096, 14.327], [2.778, 5.673, 14.781], [0.502, 4.083, 16.365], [2.984, 0.693, 13.913], [0.186, 2.849, 18.068], [1.422, 6.416, 18.024], [2.71, 2.684, 12.75], [8.127, 6.085, 16.118], [7.99, 7.386, 14.205], [3.174, 9.2, 15.361], [1.394, 7.974, 14.599], [6.163, 5.955, 17.914], [1.13, 10.172, 13.716], [9.252, 0.693, 14.373], [2.681, 2.344, 15.331], [0.919, 8.59, 10.982], [7.083, 9.015, 15.723], [7.898, 0.955, 15.928]]}, "structure_after_r2SCAN": {"cell_angstrom": [10.5, 10.5, 29.0], "elements": "O Si O O O O O O O O O O O Si Si Si O O Si Si O O O O Si Si O Si Si O Si O Si O O O O Si O Si Si O O O Si O O O O O Si O O O O O O O Si O Si O Si O O Si Si Si Si O O O O Hf O O O Hf O O O Hf O O Hf O O Hf Hf O O Hf O O O O Hf O O O O Hf Hf O Hf O Hf Hf O Hf O O O Hf O O Hf O O Hf O O O Hf Hf O Hf O O O O Hf Hf O O Hf O O O O O Hf O O Ho Ho Ho O O Ho Ho O O O Ho O Ho O O O O O O Ho", "tags": "10011000111011110011001000001110011011000111110101101001111000011100110012112122211122112221111112212122222121121222112122112111221221122111222111111111111111111111", "positions_angstrom": [[9.699, 10.631, 11.67], [8.002, 7.991, 5.958], [7.133, 3.147, 7.329], [7.819, 6.718, 9.416], [0.75, 4.988, 9.771], [8.863, 3.274, 5.421], [6.727, 7.056, 5.571], [1.797, 2.548, 8.408], [7.168, 3.366, 12.013], [2.603, 6.478, 10.848], [4.293, 4.642, 12.825], [3.029, 1.208, 6.494], [3.077, 8.168, 12.54], [5.725, 9.988, 12.192], [10.284, 4.173, 10.819], [4.134, 5.317, 14.44], [7.755, 9.486, 5.296], [6.931, 1.698, 5.072], [3.718, 3.416, 11.791], [2.3, 8.057, 11.157], [6.109, 5.636, 7.704], [7.339, 0.576, 7.432], [10.456, 2.62, 10.378], [2.779, 5.827, 8.309], [5.842, 5.8, 6.117], [6.678, 1.872, 8.199], [9.803, 2.257, 7.876], [6.895, 0.259, 5.873], [4.446, 9.041, 9.465], [5.109, 6.611, 14.267], [7.418, 4.845, 11.407], [10.271, 7.116, 8.089], [10.006, 3.238, 6.558], [9.455, 8.738, 13.513], [7.018, 2.004, 9.752], [5.298, 10.439, 5.876], [6.08, 5.268, 10.397], [6.484, 2.104, 11.291], [10.113, 4.796, 7.004], [2.876, 5.554, 6.71], [8.895, 7.682, 8.747], [6.787, 0.717, 12.063], [4.9, 2.4, 11.341], [5.11, 9.905, 10.65], [10.328, 9.775, 10.471], [0.167, 4.383, 12.314], [8.03, 8.326, 7.542], [3.246, 4.119, 10.394], [1.516, 6.285, 6.125], [6.332, 8.519, 12.49], [9.861, 10.295, 13.267], [4.183, 9.732, 8.041], [4.75, 10.354, 13.434], [0.881, 2.665, 5.909], [4.234, 6.1, 5.986], [9.2, 8.879, 9.758], [4.586, 4.276, 15.605], [2.948, 8.775, 9.895], [2.321, 5.29, 9.778], [3.01, 3.944, 6.516], [10.464, 6.344, 6.665], [6.355, 4.455, 5.301], [4.367, 0.51, 7.079], [8.764, 4.688, 10.536], [0.501, 0.302, 9.38], [6.287, 6.318, 9.149], [2.219, 2.569, 6.828], [7.271, 3.165, 5.716], [0.403, 1.897, 9.032], [5.266, 7.582, 9.449], [9.401, 7.14, 5.659], [5.075, 1.674, 7.982], [7.155, 2.153, 19.978], [8.75, 10.192, 23.143], [3.814, 0.116, 19.13], [6.476, 7.633, 19.676], [5.25, 8.728, 21.749], [8.7, 5.339, 19.554], [1.75, 0.951, 21.563], [1.751, 3.476, 21.751], [7.0, 0.985, 23.518], [4.927, 9.0, 19.316], [8.445, 4.226, 17.788], [3.644, 7.505, 19.896], [6.999, 7.61, 22.039], [3.498, 6.236, 23.51], [8.777, 9.326, 18.575], [3.617, 2.64, 16.58], [1.75, 10.193, 23.144], [3.501, 9.044, 23.57], [8.748, 0.945, 21.56], [5.301, 1.666, 19.385], [8.757, 1.386, 17.527], [0.105, 4.513, 19.44], [2.02, 2.238, 17.804], [4.43, 0.898, 15.95], [6.74, 4.332, 16.684], [3.5, 0.986, 23.514], [1.75, 8.726, 21.752], [7.247, 5.999, 12.49], [5.251, 6.202, 21.558], [1.656, 5.84, 19.432], [3.5, 2.361, 22.044], [8.75, 3.471, 21.754], [5.25, 4.945, 23.14], [6.997, 3.795, 23.569], [3.498, 7.612, 22.041], [9.875, 5.999, 16.333], [6.999, 9.044, 23.566], [4.718, 9.454, 15.572], [3.502, 2.339, 20.033], [0.001, 3.792, 23.569], [8.906, 6.746, 18.191], [5.251, 10.194, 23.143], [8.752, 8.723, 21.751], [-0.003, 6.234, 23.519], [8.476, 0.642, 19.352], [5.387, 2.905, 17.783], [8.753, 6.195, 21.558], [1.936, 1.001, 19.408], [1.744, 6.2, 21.56], [3.501, 3.795, 23.569], [-0.079, 1.688, 19.756], [0.022, 8.39, 18.219], [-0.0, 7.606, 22.044], [6.439, 10.443, 19.035], [5.178, 5.814, 19.45], [1.228, 9.877, 18.571], [0.001, 9.042, 23.571], [6.999, 6.236, 23.51], [4.986, 8.637, 17.385], [1.75, 4.944, 23.142], [6.999, 2.358, 22.044], [0.218, 7.375, 19.99], [6.843, 4.837, 19.901], [0.0, 2.358, 22.043], [5.25, 3.478, 21.749], [7.12, 2.927, 15.437], [3.395, 4.962, 19.128], [-0.274, 8.142, 16.215], [5.253, 0.952, 21.562], [8.75, 4.943, 23.143], [-0.002, 0.983, 23.515], [-0.102, 6.211, 14.451], [7.173, 7.832, 17.416], [4.967, 6.81, 12.125], [1.096, 4.227, 14.164], [2.595, 5.752, 14.511], [0.161, 4.161, 16.116], [2.771, 0.818, 13.885], [-0.19, 2.93, 17.811], [1.069, 6.526, 17.67], [2.591, 2.579, 12.531], [7.824, 6.149, 15.812], [7.78, 7.502, 13.996], [2.859, 9.18, 15.191], [1.117, 8.082, 14.417], [5.849, 5.997, 17.593], [0.958, 10.256, 13.605], [9.108, 0.843, 14.196], [2.349, 2.541, 15.107], [0.804, 8.63, 11.132], [6.851, 9.151, 15.475], [7.691, 0.95, 15.674]]}, "notes_on_the_results": {"known_limit": "Where our DFT code holds a lanthanide's 4f shell in the core, it uses pslibrary's PAW files with an added f projector. That projector was set by agreement with VASP, so a repeat in VASP isn't wholly independent. "}, "run_times": ["melt and quench of 2 cells with the learned potential PET-MAD, 64 runs (164 atoms): 2,412 to 5,199 s each on 4 vCPUs (AMD EPYC, Intel Xeon).", "r²SCAN relaxation in our DFT code, 128 runs (164 atoms): 117 to 1,041 s each on 16 vCPUs (AMD EPYC, Intel Xeon).", "HSE06 single point in our DFT code, 4 runs (164 atoms): 493 to 879 s each on 16 vCPUs (AMD EPYC, Intel Xeon)."]}